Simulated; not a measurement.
{"formula": "K3HoOs2O9", "space_group": "P-3m1", "property": "magnetic ground state among collinear orders", "method": {"name": "r²SCAN", "program": "our DFT code", "known_error": "On oxides and halides that come out as metals without a U in our tests, it told rightly whether a magnet has a net moment or is an antiferromagnet in 25 of 44, and gave moments to 32 of 38 that have no magnetic order. Its competing phases and elements may have used any of our builds. Put on one zero, their energies agreed within 0.13 meV per atom in nine of ten, but about one magnetic run in fifty ended in another state."}, "notes": ["The moments are spins alone, and a site's is that within a sphere whose radius is about 0.4 of its atom's shortest bond.", "The values with spin–orbit coupling rest on a further run, with no atom moved and the spins started along c. All the others leave it out. That run, and the one without it on the same k-points, are VASP's in r²SCAN, since our DFT code can't add it with our PAW files that hold 4f electrons in the core. VASP's hold them there too.", "Ho is calculated as trivalent, with its 4f electrons held in the core, so their moment and levels are left out. Its PAW file is pslibrary's, regenerated with an added f projector that was set by agreement with VASP.", "Without a U, r²SCAN can turn an insulating oxide or halide with moments into a metal.", "The ground state's values with spin–orbit coupling are our DFT code's without it, plus the changes that VASP finds in r²SCAN, since our DFT code can't add it with our PAW files that hold 4f electrons in the core.", "r²SCAN can give a metal moments that are too large, or that the real one lacks, and can choose the wrong order."], "caution": "Some of these results are doubtful; see the notes after them.", "values": {"magnetic_order_without_4f_moments": "antiferromagnetic", "kind_of_order_is_decided_in_this_method": false, "net_moment_without_4f_moments_μB_per_formula_unit": 0.0, "site_moments_without_4f_moments_μB": {"Os": [0.25, -0.25]}, "with_spin_orbit": {"sizes_of_spin_moments_without_4f_moments_μB": {"Os": 0.3}}, "without_it_on_the_same_k_points": {"sizes_of_spin_moments_without_4f_moments_μB": {"Os": 0.34}}, "list_of_orders": [{"order": "the ground state's order (spins opposed in all of the Os–Os pairs at 3.91 Å and none at 5.85 Å)", "energy_meV_per_magnetic_atom": -7.2}, {"order": "spins opposed in 2/3 of the Os–Os pairs at 3.91 Å and 2/3 at 5.85 Å", "energy_meV_per_magnetic_atom": -2.5}, {"order": "no moments", "energy_meV_per_magnetic_atom": 0}]}, "structure": {"cell": {"a": 5.66, "c": 7.013}, "sites": [["K", "1a", 0, 0, 0], ["K", "2d", "1/3", "2/3", 0.3361], ["Ho", "1b", 0, 0, 0.5], ["Os", "2d", "1/3", "2/3", 0.846], ["O", "3e", 0.5, 0, 0], ["O", "6i", 0.1785, 0.8215, 0.6907]], "relaxed_in": "r²SCAN", "starting_structure": "a calculated one from the Alexandria database"}, "ground_state": {"method": "r²SCAN", "program": "our DFT code", "energy_above_hull_meV_per_atom": 0}, "notes_on_the_results": {"notes": ["By their coarse meshes of k-points, the list's energies can be several meV off.", "The magnetic order is undecided, since the lowest states are too close to rank with confidence. The values are for one of them. Spins are opposed in all of the Os–Os pairs at 3.92 Å and in none at 5.66 Å. The spins form (001) layers 2.2 to 4.9 Å apart, two up and two down. The pairs that O bridges at over 140° are Os–O–Os at 3.92 Å (180°), all opposed.", "This is the lowest state found from nine collinear starts. The list's distances and energies, per Os, are from rougher runs with fewer k-points, on the structure relaxed from parallel spins. With the two compared states relaxed and with the full k-points, this state lies 1.7 meV per Os below the state without moments."]}}